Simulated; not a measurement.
{"material": "bilayer HfZrSe₄", "family": "van der Waals bilayers", "design": {"layer": "HfZrSe4"}, "joint": "bilayer HfZrSe₄", "method": "Two layers in vacuum, at 0 K, with their atoms and lattice relaxed in r²SCAN+rVV10 (PAW, 500 eV, and 700 eV for the lattice). They are also pressed up to 1.2 Å closer and relaxed again, and the lower minimum is kept. Stiffnesses are those between the layers' centres of mass, with each plane of atoms free to move as a whole, and that for shear is the mean of two directions. The parted layers keep the joint's lattice. Where a crystal has two unlike gaps that alternate, only one is calculated. Band gaps are found on a k-mesh, where any spin–orbit shift is r²SCAN's, and any shift to HSE06 is interpolated from a mesh that may be coarser. Energies and forces have no spin–orbit coupling or dipole correction. No other stacking, magnetic order or charge-density wave is sought.", "check_against_measurements": {"summary": "Against the shear modes of few-layer graphene, hBN and 18 stacks of chalcogenides, measured by Raman scattering or pump and probe, the mean shear stiffness was 38% off in a change between two of them, and it met the check's bar only without Bi₂Te₃ (Zhao et al., 2014), which had been set aside beforehand. It was too low in every case, and by 26 to 62% in the tellurides, among them MnBi₂Te₄ (Bartram et al., 2022), the only magnet or ternary, and one crystal's softer direction was threefold off (Froehlicher et al., 2017). Against breathing modes the normal stiffness was too low in 17 of 20 crystals, and most of its error is from Bi₂Te₃ and MnBi₂Te₄, whose measurements others contradict. The gap was 0.15 Å wider on average than 26 bulk crystals' (Crystallography Open Database), or 0.08 Å without the four whose outermost atoms are pnictogens. The work of separation missed its bar, and at 0.19 J/m² off in a change did no better than predicting none.", "properties": {"shear stiffness": {"bar": "met", "least_change_taken_as_resolved": "40%"}, "normal stiffness": {"bar": "missed, with an error in a change of 76% on all 20 crystals, against a bar of 28%, and 104% for predicting no change", "least_change_taken_as_resolved": "80%"}, "gap between the layers": {"bar": "missed, with an error in a change of 0.33 Å, against a bar of 0.15, and 0.64 for predicting no change", "least_change_taken_as_resolved": "0.35 Å"}}, "failed": {"work of separation": "an error in a change of 0.19 J/m², against a bar of 0.10 and 0.19 for predicting no change"}}, "start": "The layers began as they lie in a library's structure of the crystal, which a learned potential had relaxed. The library doesn't list that structure as measured. Their gap began at 3.63 Å. Once relaxed, they were pressed 1.2 Å closer and relaxed again, which led to the same energy, within 0.002 J/m².", "spins": "The calculation has no spin polarisation.", "k_mesh": [14, 9], "values": {"normal_stiffness_GPa_per_nm": 58.8, "breathing_mode_per_cm": 29.0, "breathing_mode_share_of_rigid_motion": 1.0, "shear_stiffness_GPa_per_nm": 17.2, "shear_modes_per_cm": [15.7, 15.7], "gap_between_outermost_nuclei_angstrom": 3.079, "nearest_atoms": "Se–Se", "nearest_distance_angstrom": 3.76, "work_of_separation_J_per_m2": 0.287, "rigid_pull_angstrom_and_J_per_m2": [[-0.357, 0.0571], [-0.177, 0.0115], [0.003, 0.0], [0.183, 0.0084], [0.363, 0.0274], [0.543, 0.0513], [0.723, 0.0764], [0.903, 0.1008], [1.083, 0.1233]], "one_layer_as_it_lies_in_the_joint": {"method": "HSE06 plus r²SCAN's spin–orbit shift", "band_gap_eV": 1.04}, "bilayer": {"method": "HSE06 plus r²SCAN's spin–orbit shift", "band_gap_eV": 0.97}}, "structure_before_relaxing": {"lattice_angstrom": [[3.7819, 0.0, 0.0], [0.0, 6.5612, 0.0], [0.0, 0.0, 25.92]], "symbols": ["Zr", "Se", "Hf", "Se", "Se", "Se", "Zr", "Se", "Hf", "Se", "Se", "Se"], "positions_angstrom": [[1.891, 3.281, 9.562], [0.0, 4.392, 7.98], [0.0, 0.0, 9.562], [0.0, 2.17, 11.145], [1.891, 5.484, 11.138], [1.891, 1.077, 7.986], [1.891, 3.259, 16.358], [0.0, 4.37, 14.775], [0.0, 6.539, 16.358], [0.0, 2.148, 17.94], [1.891, 5.462, 17.934], [1.891, 1.055, 14.782]], "layer": [0, 0, 0, 0, 0, 0, 1, 1, 1, 1, 1, 1]}, "structure": {"lattice_angstrom": [[3.7711, 0.0, 0.0], [0.0, 6.5328, 0.0], [0.0, 0.0, 25.92]], "symbols": ["Zr", "Se", "Hf", "Se", "Se", "Se", "Zr", "Se", "Hf", "Se", "Se", "Se"], "positions_angstrom": [[1.886, 3.256, 9.853], [0.0, 4.362, 8.286], [0.0, -0.011, 9.851], [0.0, 2.15, 11.419], [1.886, 5.45, 11.412], [1.886, 1.061, 8.293], [1.886, 3.255, 16.064], [0.0, 4.361, 14.498], [0.0, 6.522, 16.066], [0.0, 2.149, 17.631], [1.886, 5.45, 17.624], [1.886, 1.061, 14.505]], "layer": [0, 0, 0, 0, 0, 0, 1, 1, 1, 1, 1, 1]}, "run_times": ["r²SCAN+rVV10 relaxation of the lattice in the DFT code, 2 runs (12 atoms): 101 to 257 s each on 16 vCPUs (AMD EPYC).", "r²SCAN+rVV10 relaxation (12 atoms): 18 s on 16 vCPUs (AMD EPYC).", "r²SCAN+rVV10 relaxation, 2 runs (6 atoms): 57 to 58 s each on 4 vCPUs (AMD EPYC).", "r²SCAN+rVV10 single points, 6 runs (12 atoms): 105 to 323 s each on 16 vCPUs (AMD EPYC).", "r²SCAN+rVV10 band edges, 4 runs (6 to 12 atoms): 6 to 23 s each on 16 vCPUs (AMD EPYC).", "r²SCAN spin–orbit band edges, 2 runs (6 to 12 atoms): 167 to 258 s each on 16 vCPUs (AMD EPYC, Intel Xeon).", "HSE06 band edges, 2 runs (6 to 12 atoms): 137 to 298 s each on 16 vCPUs (AMD EPYC)."]}